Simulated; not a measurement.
{"formula": "CrSeI", "space_group": "Cmcm", "property": "magnetic ordering temperature, exchange couplings and magnons", "method": {"name": "r²SCAN+rVV10 fit to collinear orders' energies, with a classical Monte Carlo", "program": "The DFT code and UppASD 6.0.2", "known_error": "On insulators in our tests, it came within a quarter of the measured ordering temperature for 8 of 17, and was mostly too high."}, "notes": ["These values belong to the calculated collinear order, which may well not be the real one, and another order would have others.", "The couplings are from the energies of collinear orders, with the relaxed crystal held. 17 runs were made, in cells of up to 24 atoms. The k-meshes have 30 to 120 points.", "The Curie–Weiss temperature is much rougher than an ordering temperature, and can have the wrong sign where couplings compete.", "A coupling's neighbours are the number of such pairs that an atom of its first site has, on average.", "With the same couplings, quantum spins S would have mean-field and Curie–Weiss temperatures (S + 1)/S times as large as these classical ones.", "For Cr, Mn, Fe and Ni, r²SCAN's couplings are about 1.2 to 2.2 times too strong (judging by Alaei et al., arXiv:2504.15764). Classical spins order too low, which partly hides that in the temperature.", "The values leave out spin–orbit coupling.", "The remaining notes are on the crystal's structure and ground state.", "The ground state's two gaps alone don't show whether spin–orbit coupling has inverted the bands.", "Without a U, the gap in r²SCAN+rVV10 of a compound with moments on an open d shell can be several times too narrow.", "With spin–orbit coupling a gap in r²SCAN+rVV10 is usually too narrow, unless the bands are inverted, so it needn't be nearer the real one than the gap without.", "r²SCAN+rVV10 can choose the wrong magnetic order, or give one to a crystal that really has none."], "caution": "Some of these results are doubtful; see the notes after them.", "values": {"curie_temperature_K": 182, "mean_field_temperature_K": 369, "curie_weiss_temperature_K": 369, "model_keeps_the_order": true, "magnon_bandwidth_meV": 92, "mean_spins_with_what_they_induce_μB": {"Cr": 3.0}, "chief_couplings": [{"pair": "Cr–Cr", "distance_Å": 3.76, "neighbours": 2, "J_meV": 12.9}, {"pair": "Cr–Cr", "distance_Å": 3.78, "neighbours": 4, "J_meV": 14.6}, {"pair": "Cr–Cr", "distance_Å": 4.99, "neighbours": 2, "J_meV": 6.8}, {"pair": "Cr–Cr", "distance_Å": 6.53, "neighbours": 4, "J_meV": 0.29}, {"pair": "Cr–Cr", "distance_Å": 7.53, "neighbours": 2, "J_meV": -1.7}]}, "structure": {"cell": {"a": 3.763, "b": 18.777, "c": 4.991}, "sites": [["Cr", "4c", 0, 0.1934, 0.25], ["Se", "4c", 0, 0.7833, 0.25], ["I", "4c", 0, 0.5891, 0.25]], "relaxed_in": "r²SCAN+rVV10", "starting_structure": "a calculated one from the Alexandria database"}, "ground_state": {"method": "r²SCAN+rVV10", "program": "dft", "energy_above_hull_meV_per_atom": 21, "magnetic_order": "ferromagnetic", "kind_of_order_is_decided_in_this_method": false}, "notes_on_the_results": {"notes": ["They are fitted to E = −Σ J e·e over pairs of unit vectors, so a positive J favours parallel spins. There are 7 couplings, out to 7.7 Å, which take in those of longer bonds. Of the couplings, 2 are too small to tell from none, and taken as none. The fit misses the energies by 0.19 meV per spin, where those energies span 69 meV per spin.", "All of one atom's couplings add up to: Cr +95.4 meV.", "In the model this order is stable against every small turn, so no spiral, canting or other order lies lower.", "In one direction its order has next to no stiffness, since its layers or chains are hardly coupled or since couplings cancel, and a lone layer or chain of such spins never quite orders. So the Monte Carlo's figure is only an estimate: the temperature at which the order spreads across the finite sample that was simulated, or across one of its layers. Whether and where the real crystal orders would depend on its anisotropy and on quantum fluctuations, which are left out.", "The magnons are from linear spin-wave theory without anisotropy, and some spins twist almost freely, at least in one direction, so no stiffness is given for the long waves.", "The remaining notes are on the crystal's structure and ground state.", "Another structure of this formula, one from Alexandria in space group Pmmn, lies 16 meV per atom below the crystal.", "The magnetic order is undecided, since the lowest states are too close to rank with confidence.", "The gap depends on the order: in r²SCAN+rVV10 and on the same k-points, another state, with opposed spins and no net moment, has a gap that is 0.07 eV wider."]}, "run_times": {"this_property": ["r²SCAN+rVV10 single point, 5 runs (spin-polarised): from 16 s (6 atoms, 120 k-points) to 28 s (12 atoms, 48 k-points) on 4 vCPUs (Intel Xeon), summing to 2.0 min.", "r²SCAN+rVV10 single point, 12 runs (spin-polarised): from 6 s (12 atoms, 60 k-points) to 29 s (24 atoms, 30 k-points) on 16 vCPUs, summing to 2.5 min.", "UppASD, classical Heisenberg Monte Carlo temperature scan with the model's ground state and spin waves (2 spins and 14 couplings per cell, supercells of some thousands of spins): 53 s on 16 vCPUs (AMD EPYC).", "Together these used 62 vCPU-minutes."]}}